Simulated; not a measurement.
{"formula": "Cu2CdGeSe2S2", "space_group": "Fmm2", "property": "point defect", "of": {"defect": "N on Se's site"}, "method": {"name": "DD-RSH-CAM supercell at one k-point, with the atoms held where r²SCAN left them after a search in PBEsol, and corrected for its size", "program": "VASP 6.6.1, with our DFT code for the band gap and the permittivities, our DFT code for the step to the valence-band top, and pydefect 0.10.1 for the correction", "known_error": "Four deep acceptors' levels were 0.4 to 1.2 eV deeper than measured. Any check of this hybrid's levels against measurement, here or in the notes, used r²SCAN's step from the supercell's highest filled level to the valence-band top. None was repeated with the hybrid's own step, which is used here. That step is calculated in our DFT code, and is taken to be the same in VASP."}, "notes": ["Those differ slightly, which adds to the error of any difference between the runs, and can by itself fail a check.", "Charges from +1 to −1 were calculated, in a supercell of 48 atoms whose images lie 10.4 Å apart. There, at one mean-value k-point, away from Γ, VASP relaxed eight defect structures with PBEsol, and then, with r²SCAN, the best at each charge that the defect held. A relaxation stops, often at its first step in the second functional, once it is predicted to gain under 4 meV more in the first or 8 meV in the second, and that gain is counted. One that runs out of steps may have up to 50 meV left. The size correction (after Kumagai and Oba) uses a static permittivity of 11.3 to 11.8 by axis, from our DFT code's perturbation theory with r²SCAN. That functional gives this crystal a direct gap of only 0.48 eV, so the permittivity is a rough one, from a coarse k-mesh that avoids the points of high symmetry.", "Only the nearest neighbours are listed, so longer bonds may be left out.", "The remaining notes are on the crystal's structure and ground state.", "r²SCAN puts Cu's and Ag's filled d levels too high, so such a compound's gap is typically 0.6 to 1.1 eV too narrow, and can close."], "caution": "Some of these results are doubtful; see the notes after them.", "values": {"host_band_gap_eV": 1.6, "stable_charges": [0, -1], "transition_levels": [{"charges": "0/-1", "above_valence_band_eV": 0.96, "below_conduction_band_eV": 0.64}]}, "structure": {"cell": {"a": 7.944, "b": 7.976, "c": 10.792}, "sites": [["Cu", "8b", 0.25, 0.25, 0], ["Cd", "4a", 0, 0, 0.228], ["Ge", "4a", 0, 0, 0.7329], ["Se", "8c", 0, 0.2324, 0.8714], ["S", "8d", 0.2248, 0, 0.6024]], "relaxed_in": "r²SCAN", "starting_structure": "a calculated one from the Open Quantum Materials Database"}, "ground_state": {"method": "r²SCAN", "program": "our DFT code", "energy_above_hull_meV_per_atom": 16, "magnetic_order": "none"}, "notes_on_the_results": {"notes": ["VASP then ran DD-RSH-CAM on two of the defect's structures and on the perfect cell, with the atoms held. Those are the states that were stable in r²SCAN or might become so, and the hybrid hasn't tested any other charge. The valence-band top is the perfect cell's highest level, moved by DD-RSH-CAM's own step from its k-point to the true top, and the gap of 1.6 eV is DD-RSH-CAM's by our DFT code. The step from the perfect cell's highest filled level to the valence-band top is 0.20 eV, by two DD-RSH-CAM runs in our DFT code on r²SCAN's structures: the perfect supercell at its one k-point, and the crystal's own cell on a k-mesh. Having only one k-point shifts that level, usually downwards through the exact exchange, and counting the step from it cancels that error. DD-RSH-CAM's share of exact exchange falls from 100% at short range to 10% at long range, which is the inverse of the crystal's electronic permittivity, and is half way between at 0.4 Å. In our tests DD-RSH-CAM gives Cu₂O its measured gap, but makes those of CuCl, CuBr and CuI 0.5 to 0.8 eV too wide.", "As the Fermi level rises through the gap, the defect's charge goes from 0 to −1. (0/−1) lies 0.96 eV above the valence-band top and 0.64 eV below the conduction-band bottom. No positive state was found to be stable in the gap.", "Counting from the valence-band top, the study from r²SCAN's energies, in HSE06's gap of 1.2 eV, has (0/−1) at 0.08 eV. That puts (0/−1) 1.14 eV below HSE06's conduction-band bottom.", "At a charge of −1, it has 1 Ge at 1.83 Å, 2 Cu at 1.98 Å and 1 Cd at 2.21 Å, where Se had 1 Ge at 2.38 Å, 2 Cu at 2.43 Å and 1 Cd at 2.64 Å. At a charge of 0, with one unpaired electron and 86% of the atoms' spin on one Cu, it has 1 Ge at 1.84 Å, 2 Cu at 1.97 Å and 1 Cd at 2.23 Å, where Se had 1 Ge at 2.38 Å, 2 Cu at 2.43 Å and 1 Cd at 2.64 Å.", "At a charge of 0, DD-RSH-CAM leaves a force of 1.3 eV/Å, net of any in the perfect cell, on an atom, so that state might gain up to some tenths of an eV by relaxing."]}, "run_times": {"this_property": ["Our DFT code, r²SCAN DFPT permittivity and Born charges with their ground state (8 atoms, 245 k-points, further k-points of its own for the field's response): 65 s on 16 vCPUs (AMD EPYC).", "Our DFT code, RPA@r²SCAN dielectric matrix at one q-point with its ground state (8 atoms, 4 k-points, 713 empty bands, 150 eV screening cutoff): 19 s on 16 vCPUs (Intel Xeon).", "Our DFT code, DD-RSH-CAM single point (8 atoms, 5×5×5 k-mesh): 2.4 min on 16 vCPUs (Intel Xeon).", "Our DFT code, DD-RSH-CAM's screened stand-in single point with band energies (8 atoms, 5×5×5 k-mesh, bands at 2 k-points): 2.1 min on 16 vCPUs (Intel Xeon).", "Our DFT code, r²SCAN single point (8 atoms, 4×4×4 k-mesh): 10 s on 4 vCPUs (Intel Xeon).", "Our DFT code, HSE06 single point with band energies (8 atoms, 5×5×5 k-mesh, bands at 2 k-points): 1.7 min on 16 vCPUs (Intel Xeon).", "Our DFT code, r²SCAN single point with band energies (8 atoms, 5×5×5 k-mesh, bands at 4 k-points): 13 s on 4 vCPUs (Intel Xeon).", "Our DFT code, r²SCAN DFPT permittivity and Born charges with their ground state (8 atoms, 4×4×4 k-mesh): 14 min on 4 vCPUs (Intel Xeon).", "Our DFT code, r²SCAN DFPT Γ-point phonons with their ground state (8 atoms, 4×4×4 k-mesh): 67 s on 16 vCPUs (Intel Xeon).", "pydefect, finite-size charge corrections, 8 runs: 2 to 3 s each on 4 vCPUs, summing to 17 s.", "Our DFT code, DD-RSH-CAM single point of the perfect supercell for the step to the valence-band top (48 atoms, 1 k-point): 16 s on 16 vCPUs (Intel Xeon).", "Our DFT code, DD-RSH-CAM single point with band edges for the step to the valence-band top (8 atoms, 125 k-points): 37 s on 16 vCPUs (Intel Xeon).", "Its runs, timed or not, include those on the perfect crystal, and the semilocal search for the defect's structures."]}}